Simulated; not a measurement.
{"formula": "BiAsO4", "space_group": "P2_1/c", "property": "thermal expansion", "method": {"name": "the quasi-harmonic approximation to first order (Grüneisen's relation), by finite displacements in r²SCAN", "program": "The DFT code for the forces and stresses, with our own scripts for the phonons and their sums", "known_error": "In our test of r²SCAN on 31 insulators without moments, mostly simple and all bonded in three dimensions, which left out unsettled results, the mean coefficient near 300 K was typically 9% from the measured one, and nine in ten were within 20%."}, "notes": ["Wavevectors q are in the reciprocal axes of the conventional cell.", "The vibrations are calculated without spin–orbit coupling, which can shift them with such heavy atoms.", "The remaining notes are on the crystal's structure and ground state.", "With spin–orbit coupling a gap in r²SCAN is usually too narrow, so it needn't be nearer the real one than the gap without."], "structure": {"cell": {"a": 6.744, "b": 7.206, "c": 8.301, "beta": 126.66}, "sites": [["Bi", "4e", 0.1971, 0.1323, 0.2824], ["As", "4e", 0.3137, 0.6636, 0.202], ["O", "4e", 0.1347, 0.6433, 0.6124], ["O", "4e", 0.1629, 0.5035, 0.2372], ["O", "4e", 0.3599, 0.6018, 0.0267], ["O", "4e", 0.3878, 0.2076, 0.1084]], "relaxed_in": "r²SCAN", "starting_structure": "a measured one from the Crystallography Open Database"}, "values": {"mean_linear_expansion_at_300_K_1e-6_per_K": null}, "ground_state": {"method": "r²SCAN", "program": "dft", "energy_above_hull_meV_per_atom": 0, "magnetic_order": "none"}, "notes_on_the_results": {"notes": ["The expansion isn't settled, since its modes vary too much over the zone: a set of wavevectors and a finer one give mean linear coefficients of 9.7 and 9.6 × 10⁻⁶/K, and differ by up to 6.5 in one direction. The numbers that follow may be far off, and aren't counted as results. The phonons are frozen waves at 4 special wavevectors, in supercells of up to 48 atoms, with the crystal pulled and pushed by up to 0.8%. As a check, a set that samples the zone more coarsely (one special wavevector, in a supercell of 48 atoms) gives a mean coefficient of 9.7 × 10⁻⁶/K and a mean Grüneisen parameter of 0.99, both at 300 K. In one direction the two sets' coefficients differ by up to 6.5 × 10⁻⁶/K. Both sets were chosen from the lattice alone, since none of the learned potentials could guide the choice.", "At 300 K the mean linear coefficient is 9.6 × 10⁻⁶/K: 11.9 along a, 2.5 along b and 14.8 along c. The mean coefficient is 6.9 at 100 K, 8.7 at 200 K, 10.1 at 400 K, 10.4 at 500 K, 10.8 at 700 K and 11.0 at 1000 K, and averages 10.6 from 300 to 1000 K. By 1300 K its length in one direction has changed by over 1.7%, beyond which this first-order theory isn't trusted. At face value, and if the crystal stays solid, it gives 11.1 at 1300 K. The modes and the stiffness are kept as at 0 K, so above 300 K a real crystal's coefficient usually rises further than these do.", "At 300 K the coefficient is the mean Grüneisen parameter, 0.98, times the heat capacity, 2.32 J/(K cm³), over three times the bulk modulus, 78.9 GPa by Reuss's bound, all at the volume that zero-point motion gives at 0 K. The first two multiply to the thermal pressure coefficient, by which the pressure rises at fixed volume: 2.27 MPa/K. The full quasi-harmonic approximation, which lets the crystal soften as it swells, gives 10.3 × 10⁻⁶/K, and in insulators tends to overshoot. Here the full approximation takes each frequency as a straight line in the strain. In our test on seven cubic crystals, a fifth to a third of its rise over the first-order value came from that simplification.", "The lowest third of the modes, at 103 cm⁻¹ on average and with 47% of their kinetic energy on Bi, have a Grüneisen parameter of 1.70, and add 7.1 × 10⁻⁶/K to the mean coefficient. For the middle third (283 cm⁻¹, 82% on O) those are 0.40 and 1.5, and for the highest (685 cm⁻¹, 86% on O) 0.51 and 1.0. In the coarser set of wavevectors the parameters differ from these by up to 0.08, and the frequencies by up to 4%. Modes with a negative Grüneisen parameter cancel 2% of what the rest adds. In the coarser set that share is 1%.", "In so low a symmetry the expansion's principal directions needn't be the cell's axes. The three principal coefficients are 2.5, 11.3 and 15.0 × 10⁻⁶/K at 300 K. The lowest lies at 90° to a, 0° to b and 90° to c, and the highest at 66° to a, 90° to b and 13° to c. At that rate β changes by +0.03° for each 1000 K.", "Zero-point motion changes the static crystal's volume by +0.56%, and warming to 300 K by a further +0.64%, which makes 13.65 Å³ per atom. That takes the bulk modulus from the static crystal's 83.8 GPa to 73.9. The heat capacity at 300 K is 19.0 J/(K·mol of atoms) at constant volume, and 19.1 at constant pressure.", "The calculated modes' frequencies follow, in cm⁻¹ at the volume of 0 K, with each one's Grüneisen parameter under an even pressure in brackets. At q = (0, 1/2, 0), which stands for 25.0% of the zone: 2 × 45 (1.53), 2 × 46 (1.03), 2 × 61 (3.84), 2 × 73 (3.96), 2 × 79 (1.95), 2 × 88 (0.31), 2 × 96 (1.91), 2 × 117 (0.83), 2 × 133 (0.73), 2 × 148 (0.82), 2 × 152 (1.62), 2 × 156 (1.36), 2 × 178 (0.87), 2 × 186 (0.46), 2 × 203 (0.60), 2 × 209 (−0.41), 2 × 242 (0.56), 2 × 253 (0.84), 2 × 285 (0.65), 2 × 343 (0.59), 2 × 349 (0.69), 2 × 371 (0.49), 2 × 390 (0.35), 2 × 397 (0.06), 2 × 408 (0.29), 2 × 429 (0.34), 2 × 444 (0.28), 2 × 472 (0.63), 2 × 743 (0.70), 2 × 762 (0.64), 2 × 795 (0.65), 2 × 814 (0.48), 2 × 818 (0.48), 2 × 826 (0.43), 2 × 831 (0.35), 2 × 861 (0.60). At q = (0, 1/2, 1/2), which stands for 25.0% of the zone: 2 × 41 (6.85), 2 × 44 (0.28), 2 × 54 (2.67), 2 × 62 (2.17), 2 × 94 (−0.19), 2 × 97 (2.34), 2 × 103 (1.27), 2 × 116 (1.09), 2 × 142 (1.37), 2 × 147 (0.93), 2 × 149 (1.76), 2 × 169 (1.37), 2 × 169 (1.52), 2 × 186 (0.31), 2 × 191 (−0.15), 2 × 232 (0.73), 2 × 240 (0.79), 2 × 241 (0.43), 2 × 305 (0.29), 2 × 312 (0.59), 2 × 357 (0.53), 2 × 358 (0.56), 2 × 388 (0.01), 2 × 391 (0.00), 2 × 417 (0.46), 2 × 431 (0.48), 2 × 462 (0.47), 2 × 464 (0.53), 2 × 733 (0.71), 2 × 764 (0.68), 2 × 784 (0.76), 2 × 815 (0.39), 2 × 821 (0.47), 2 × 826 (0.50), 2 × 847 (0.37), 2 × 850 (0.55). At q = (1/2, 1/2, 1/2), which stands for 25.0% of the zone: 2 × 41 (4.61), 2 × 54 (3.08), 2 × 65 (2.31), 2 × 76 (1.56), 2 × 100 (1.72), 2 × 104 (1.95), 2 × 110 (1.05), 2 × 117 (0.83), 2 × 126 (1.50), 2 × 143 (0.25), 2 × 157 (0.64), 2 × 173 (0.17), 2 × 189 (0.93), 2 × 199 (0.68), 2 × 205 (−0.06), 2 × 221 (−0.21), 2 × 242 (0.57), 2 × 264 (0.24), 2 × 295 (0.63), 2 × 328 (0.35), 2 × 337 (0.80), 2 × 343 (0.76), 2 × 392 (−0.21), 2 × 392 (−0.15), 2 × 412 (0.35), 2 × 412 (0.22), 2 × 475 (0.69), 2 × 490 (0.83), 2 × 733 (0.78), 2 × 765 (0.60), 4 × 797 (0.71), 2 × 822 (0.34), 2 × 829 (0.42), 2 × 833 (0.27), 2 × 875 (0.42). At q = (1/2, 1/2, 0), which stands for 25.0% of the zone: 2 × 42 (2.36), 2 × 51 (3.17), 2 × 64 (3.51), 2 × 71 (2.29), 2 × 91 (0.66), 2 × 107 (−0.22), 2 × 117 (2.01), 2 × 122 (1.99), 2 × 135 (0.50), 2 × 152 (1.18), 2 × 162 (0.46), 2 × 179 (0.58), 2 × 190 (0.52), 2 × 202 (0.69), 2 × 214 (0.52), 2 × 232 (0.30), 2 × 234 (−0.07), 2 × 263 (0.66), 2 × 289 (0.43), 2 × 318 (0.21), 2 × 334 (0.59), 2 × 347 (0.46), 2 × 376 (0.10), 2 × 396 (−0.22), 2 × 409 (0.49), 2 × 422 (0.33), 2 × 475 (0.60), 2 × 484 (0.75), 2 × 735 (0.74), 2 × 761 (0.62), 2 × 778 (0.82), 2 × 819 (0.49), 2 × 823 (0.43), 2 × 827 (0.39), 2 × 834 (0.48), 2 × 874 (0.35).", "In DFT the crystal has no imaginary mode at the wavevectors that were calculated for these numbers, at the volume that it has at rest. But in the learned potentials PET-OMAD, PET-MAD and PET-OMat, which relax the structure in place of DFT, the crystal has imaginary modes of 32i and 34i cm⁻¹ at rest or under a slight strain in PET-OMAD and PET-MAD, and has modes that are very soft or change very steeply with strain in PET-OMat. None of the distortions that DFT tried, which a separate search in learned potentials chose and which were frozen in with nothing relaxed, lowers its energy by as much as 0.3 meV per atom. If it has a very soft mode after all, so few wavevectors miss what that adds. Left out are defects, melting and other changes of phase, and any anharmonicity beyond the modes' shift with strain.", "A separate calculation of its harmonic spectrum, by frozen waves, found no imaginary mode at its own wavevectors.", "The remaining notes are on the crystal's structure and ground state.", "Without spin–orbit coupling, a wide gap in r²SCAN of an oxide of Bi is typically within about 10% of the measured edge of absorption."]}, "run_times": {"this_property": ["The learned potential PET-OMAD, relaxation, and quasi-harmonic phonons in supercells (24-atom unit cell): 4.1 min on 16 vCPUs (AMD EPYC).", "The learned potential PET-MAD, relaxation, and quasi-harmonic phonons in supercells (24-atom unit cell): 3.3 min on 16 vCPUs (Intel Xeon).", "The learned potential PET-OMat, relaxation, and quasi-harmonic phonons in supercells (24-atom unit cell): 2.8 min on 16 vCPUs (AMD EPYC).", "The learned potential PET-MAD, search for soft phonons and shears in small supercells, with nothing relaxed (24-atom unit cell, 8 irreducible q-points): 54 s on 4 vCPUs (Intel Xeon).", "The learned potential PET-OMat, search for soft phonons and shears in small supercells, with nothing relaxed (24-atom unit cell, 8 irreducible q-points): 38 s on 4 vCPUs (Intel Xeon).", "r²SCAN single point, 649 runs: from 6 s (24 atoms, 72 k-points) to 51 s (48 atoms, 3×3×3 k-mesh) on 16 vCPUs, summing to 5.1 h.", "Together these used 84 vCPU-hours."]}}